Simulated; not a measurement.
{"formula": "Na4CP2O7·2H2O", "space_group": "P-4", "property": "effective masses", "method": {"name": "r²SCAN+rVV10 without spin–orbit coupling or phonons, as the bare bands' conductivity masses, averaged over each edge's carriers at 300 K", "program": "The DFT code and BoltzTraP2 26.3.1"}, "notes": ["A carrier's mass is the harmonic mean over directions.", "The distance to the next band is the least at one k-point, among the states within 0.1 eV of the edge.", "A density-of-states mass gives the effective density of states at 300 K, and can lie under the conductivity mass where a band isn't parabolic.", "Values are capped at 50 mₑ. A heavier mass is only rough, and the interpolation's noise can make it far too light.", "The remaining notes are on the crystal's structure and ground state.", "The gap in r²SCAN+rVV10 is typically 20 to 30% too narrow, by our tests."], "caution": "Some of these results are doubtful; see the notes after them.", "values": {"electron_mass_mₑ": "over 50", "electron_masses_by_direction_mₑ": {"in the ab plane": 42, "along c": "over 50"}, "electron_density_of_states_mass_mₑ": 18, "effective_density_of_conduction_states_at_300_K_per_cm3": 1.9e+21, "conduction_bottom_at": "A", "distance_to_the_next_conduction_band_eV": 0.0, "hole_mass_mₑ": 13, "hole_masses_by_direction_mₑ": {"in the ab plane": 33, "along c": 5.9}, "hole_density_of_states_mass_mₑ": 17, "effective_density_of_valence_states_at_300_K_per_cm3": 1.8e+21, "valence_top_at": "X", "distance_to_the_next_valence_band_eV": 0.0}, "structure": {"cell": {"a": 8.367, "c": 6.361}, "sites": [["Na", "4h", 0.0335, 0.3022, 0.1423], ["Na", "4h", 0.3176, 0.5739, 0.303], ["H", "4h", 0.071, 0.1823, 0.6994], ["H", "4h", 0.1495, 0.8243, 0.5018], ["C", "2g", 0, 0.5, 0.6437], ["P", "4h", 0.1699, 0.5924, 0.7929], ["O", "2g", 0, 0.5, 0.4499], ["O", "4h", 0.1111, 0.7672, 0.804], ["O", "4h", 0.158, 0.8198, 0.3494], ["O", "4h", 0.1749, 0.5137, 0.0073], ["O", "4h", 0.3195, 0.5726, 0.6631]], "relaxed_in": "r²SCAN+rVV10", "starting_structure": "a measured one from the Crystallography Open Database"}, "ground_state": {"method": "r²SCAN+rVV10", "program": "dft", "energy_above_hull_meV_per_atom": 146, "magnetic_order": "none"}, "notes_on_the_results": {"notes": ["Electrons, whose edge lies at A: 41.6 mₑ in the ab plane and 450 along c, with a harmonic mean of 60. Their density-of-states mass, with all bands and valleys, is 17.7 mₑ. At the edge's own wavevector, the next band lies 0.08 eV higher. Among the states within 0.1 eV of the edge, that vertical distance falls to zero."], "on_the_method": {"known_error": "We have no test on bands as narrow as its electrons' and holes', whose masses depend strongly on the functional, and whose real carriers often hop as small polarons."}}, "run_times": {"this_property": ["r²SCAN+rVV10 single point with band energies, 5 runs (40 atoms, 24 k-points): from 14 s (bands at 26 k-points) to 86 s (bands at 320 k-points) on 16 vCPUs (AMD EPYC), summing to 4.3 min.", "BoltzTraP2, band interpolation and Boltzmann transport (40 atoms, 4 bands, 180 irreducible k-points): 3 s on 4 vCPUs (AMD EPYC).", "Together these used 68 vCPU-minutes."]}}